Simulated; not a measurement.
{"formula": "LiScGeO4", "space_group": "Pnma", "property": "refractive index and optical absorption", "method": {"name": "r²SCAN by independent particles, moved to HSE06's gap, without excitons, local fields, phonons or spin–orbit coupling", "program": "dft", "known_error": "In our tests on 54 crystals with direct gaps over 1.2 eV, it missed the refractive index measured below the gap by 3% on average, while Abbe numbers were about a quarter too high, and absorption near the edge was often only half the measured."}, "notes": ["The remaining notes are on the crystal's structure and ground state.", "The gap in r²SCAN is typically 20 to 30% too narrow, by our tests."], "values": {"refractive_index_at_long_wavelengths": 1.81, "electronic_permittivity": 3.29, "refractive_index_at_589_nm": 1.84, "refractive_index_at_589_nm_by_polarisation": {"along a": 1.85, "along b": 1.82, "along c": 1.84}, "birefringence_at_long_wavelengths": 0.028, "birefringence_at_589_nm": 0.029, "abbe_number": 46, "onset_of_direct_absorption_at_1_per_μm_eV": 6.14, "onset_above_band_gap_eV": 0.18, "onset_of_direct_absorption_at_10_per_μm_eV": 6.58, "direct_absorption_at_589_nm_per_μm": 0, "efficiency_of_an_ideal_solar_cell_0.5_μm_thick_by_direct_absorption_percent": 0.0}, "structure": {"cell": {"a": 10.653, "b": 5.992, "c": 4.963}, "sites": [["Li", "4a", 0, 0, 0], ["Sc", "4c", 0.2285, 0.25, 0.4966], ["Ge", "4c", 0.4105, 0.25, 0.052], ["O", "4c", 0.0585, 0.25, 0.2982], ["O", "4c", 0.4037, 0.25, 0.7047], ["O", "8d", 0.1723, 0.5296, 0.7155]], "relaxed_in": "r²SCAN", "starting_structure": "a calculated one from the Materials Project"}, "ground_state": {"method": "r²SCAN", "program": "dft", "energy_above_hull_meV_per_atom": 5, "magnetic_order": "none"}, "notes_on_the_results": {"notes": ["Every transition is moved up by 1.16 eV, which makes the least direct gap 5.96 eV, as in HSE06. That is also its band gap, to within 0.02 eV.", "The transition across r²SCAN's least direct gap, at Γ, is forbidden or nearly so: its Kane energy 2|p|²/m is under 0.01 eV. The first transition at that point whose mean Kane energy is 1 eV or more lies 0.14 eV higher.", "Some polarisation reaches 1 per μm at 6.09 eV, and at 6.47 eV all of them do, a spread of 0.38 eV. By axis, it is first reached at 6.32 eV along a, 6.09 eV along b and 6.47 eV along c.", "Up to 13 eV, the mean ε₂, smoothed, has peaks of 4.6 at 7.7 eV and 4.4 at 10.1 eV.", "The onsets share the error of HSE06's gap. In our tests on crystals other than halides to which it gave 4 to 6 eV, HSE06 missed 14 measured band gaps by 0.4 eV on average, nearly always too narrow, and 28 edges of absorption by as much, either way."]}, "run_times": {"this_property": ["HSE06 single point with band energies (28 atoms, 18 k-points, bands at 7 k-points): 36 s on 16 vCPUs (AMD EPYC).", "r²SCAN single point with independent-particle optics, 2 runs (28 atoms, 60 k-points): 27 s (1 k-point for the optics, 69 empty bands) and 7.3 min (94 empty bands) on 4 vCPUs (AMD EPYC).", "Together these used 41 vCPU-minutes."]}}